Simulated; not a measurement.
{"formula": "RuPSe", "space_group": "P2_1/c", "property": "infrared spectrum", "method": {"name": "r²SCAN, from the harmonic vibrations at Γ and the Born charges", "program": "dft", "known_error": "In our tests of r²SCAN on 200 measured infrared and Raman lines of 41 crystals, half of the frequencies were within 1.6% and nine in ten within 7%, soft ones worst, but no intensity was compared with a measurement."}, "notes": ["By symmetry, the optical modes are 9Ag + 9Bg, seen in Raman spectra alone; and 8Au + 7Bu, seen in infrared spectra alone.", "Only a few kinds of bond are examined in naming a mode's motion, so it may also stretch others.", "The lines are at their harmonic, transverse frequencies. Stability away from Γ wasn't calculated. Intensities are areas, averaged over directions and for a mole of the formula as it's written. A relative one has the largest as 100, and is null where symmetry forbids the line. Brackets give the direction of the field that is absorbed. Only the main shares of the kinetic energy are given."], "caution": "Some of these results are doubtful; see the notes after them.", "structure": {"cell": {"a": 5.937, "b": 5.948, "c": 6.016, "beta": 112.01}, "sites": [["Ru", "4e", 0.2355, 0.0098, 0.2102], ["P", "4e", 0.3553, 0.1282, 0.6203], ["Se", "4e", 0.1657, 0.6234, 0.308]], "relaxed_in": "r²SCAN", "starting_structure": "a calculated one from the Materials Project"}, "values": {"infrared_active_lines": 15, "strongest_line_cm-1": 315, "its_intensity_km_per_mol": 578, "total_intensity_km_per_mol": 2073, "highest_polar_longitudinal_frequency_cm-1": 411, "lines": [{"frequency_cm-1": 138, "symmetry": "Bg", "relative_intensity": null, "raman_active": true, "kinetic_energy": "Se 59%, Ru 32%"}, {"frequency_cm-1": 142, "symmetry": "Ag", "relative_intensity": null, "raman_active": true, "kinetic_energy": "Se 61%, Ru 27%"}, {"frequency_cm-1": 162, "symmetry": "Au (∥ b)", "relative_intensity": 0, "raman_active": false, "kinetic_energy": "Se 50%, Ru 44%"}, {"frequency_cm-1": 165, "symmetry": "Bg", "relative_intensity": null, "raman_active": true, "kinetic_energy": "Ru 46%, Se 44%"}, {"frequency_cm-1": 165, "symmetry": "Ag", "relative_intensity": null, "raman_active": true, "kinetic_energy": "Se 50%, Ru 45%"}, {"frequency_cm-1": 174, "symmetry": "Au (∥ b)", "relative_intensity": 1, "raman_active": false, "kinetic_energy": "Ru 47%, Se 46%"}, {"frequency_cm-1": 211, "symmetry": "Ag", "relative_intensity": null, "raman_active": true, "kinetic_energy": "Se 71%, Ru 21%"}, {"frequency_cm-1": 211, "symmetry": "Au (∥ b)", "relative_intensity": 1, "raman_active": false, "kinetic_energy": "Ru 50%, Se 46%"}, {"frequency_cm-1": 215, "symmetry": "Bu (⊥ b)", "relative_intensity": 7, "raman_active": false, "kinetic_energy": "Se 53%, Ru 46%"}, {"frequency_cm-1": 218, "symmetry": "Bg", "relative_intensity": null, "raman_active": true, "kinetic_energy": "Se 72%, Ru 21%"}, {"frequency_cm-1": 229, "symmetry": "Bu (⊥ b)", "relative_intensity": 2, "raman_active": false, "kinetic_energy": "Ru 56%, Se 39%"}, {"frequency_cm-1": 238, "symmetry": "Ag", "relative_intensity": null, "raman_active": true, "kinetic_energy": "Ru 74%, Se 24%"}, {"frequency_cm-1": 240, "symmetry": "Bu (⊥ b)", "relative_intensity": 35, "raman_active": false, "kinetic_energy": "Se 58%, Ru 41%"}, {"frequency_cm-1": 240, "symmetry": "Bg", "relative_intensity": null, "raman_active": true, "kinetic_energy": "Ru 66%, Se 27%"}, {"frequency_cm-1": 241, "symmetry": "Au (∥ b)", "relative_intensity": 24, "raman_active": false, "kinetic_energy": "Ru 54%, Se 43%"}, {"frequency_cm-1": 245, "symmetry": "Ag", "relative_intensity": null, "raman_active": true, "kinetic_energy": "Ru 65%, Se 29%"}, {"frequency_cm-1": 254, "symmetry": "Bg", "relative_intensity": null, "raman_active": true, "kinetic_energy": "Ru 82%, Se 16%"}, {"frequency_cm-1": 283, "symmetry": "Ag", "relative_intensity": null, "raman_active": true, "kinetic_energy": "Ru 50%, Se 50%"}, {"frequency_cm-1": 283, "symmetry": "Bg", "relative_intensity": null, "raman_active": true, "kinetic_energy": "Se 49%, Ru 41%"}, {"frequency_cm-1": 298, "symmetry": "Bu (⊥ b)", "relative_intensity": 21, "raman_active": false, "kinetic_energy": "Se 62%, Ru 20%, P 18%"}, {"frequency_cm-1": 307, "symmetry": "Au (∥ b)", "relative_intensity": 6, "raman_active": false, "kinetic_energy": "Se 49%, P 28%, Ru 23%"}, {"frequency_cm-1": 308, "symmetry": "Ag", "relative_intensity": null, "raman_active": true, "kinetic_energy": "P 84%", "motion": "stretches P–Se"}, {"frequency_cm-1": 309, "symmetry": "Au (∥ b)", "relative_intensity": 0, "raman_active": false, "kinetic_energy": "P 71%, Se 15%", "motion": "stretches P–Se and Ru–P"}, {"frequency_cm-1": 315, "symmetry": "Bu (⊥ b)", "relative_intensity": 100, "raman_active": false, "kinetic_energy": "P 69%, Ru 28%", "motion": "stretches Ru–P"}, {"frequency_cm-1": 332, "symmetry": "Ag", "relative_intensity": null, "raman_active": true, "kinetic_energy": "P 91%", "motion": "stretches Ru–P"}, {"frequency_cm-1": 342, "symmetry": "Au (∥ b)", "relative_intensity": 67, "raman_active": false, "kinetic_energy": "P 77%, Ru 17%", "motion": "stretches Ru–P"}, {"frequency_cm-1": 346, "symmetry": "Ag", "relative_intensity": null, "raman_active": true, "kinetic_energy": "P 91%", "motion": "stretches Ru–P"}, {"frequency_cm-1": 346, "symmetry": "Bg", "relative_intensity": null, "raman_active": true, "kinetic_energy": "P 90%", "motion": "stretches Ru–P"}, {"frequency_cm-1": 349, "symmetry": "Bu (⊥ b)", "relative_intensity": 7, "raman_active": false, "kinetic_energy": "P 94%", "motion": "stretches Ru–P and P–Se"}, {"frequency_cm-1": 349, "symmetry": "Bg", "relative_intensity": null, "raman_active": true, "kinetic_energy": "P 81%, Se 16%", "motion": "stretches P–Se"}, {"frequency_cm-1": 362, "symmetry": "Au (∥ b)", "relative_intensity": 6, "raman_active": false, "kinetic_energy": "P 90%", "motion": "stretches Ru–P"}, {"frequency_cm-1": 368, "symmetry": "Bu (⊥ b)", "relative_intensity": 82, "raman_active": false, "kinetic_energy": "P 84%", "motion": "stretches Ru–P"}, {"frequency_cm-1": 382, "symmetry": "Bg", "relative_intensity": null, "raman_active": true, "kinetic_energy": "P 86%", "motion": "stretches Ru–P"}]}, "ground_state": {"method": "r²SCAN", "program": "dft", "energy_above_hull_meV_per_atom": 157, "magnetic_order": "none"}, "notes_on_the_results": {"notes": ["The second strongest line, at 368 cm⁻¹, is 82% as strong as the strongest, so a small error could make them change places.", "The Born charges, as means over directions and each element's atoms, are −5.39 for Ru, 3.28 for P and 2.12 for Se. A line's dipole needn't follow from the mean Born charges, since their principal values run from 2.51 to 3.72 for P.", "The remaining notes are on the crystal's structure and ground state.", "The crystal lies 157 meV per atom above another structure of this formula, one from our own calculations in space group P2_1/c too but with its atoms arranged differently.", "In r²SCAN, a gap as narrow as this crystal's is often half the real one, or less."]}, "run_times": {"this_property": ["r²SCAN DFPT Γ-point phonons, permittivity and Born charges with their ground state (12 atoms, 120 k-points, further k-points of its own for the field's response): 1.9 min on 16 vCPUs (AMD EPYC)."]}}